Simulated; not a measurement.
{"material": "amorphous SiO₂/largely crystalline HfO₂ with an oxide layer of 50% Nd and 50% P", "family": "dipole layers between amorphous silica and largely crystalline hafnia", "design": {"dopant": "Nd", "codopant": "P", "share": 50}, "added_cations_1e14_per_cm2": {"Nd": 3.63, "P": 3.63}, "method": "Learned potentials made this structure. NEP89 quenched the two films, and PET-MAD relaxed them, and then, with every mass set to 25 u, melted the middle of the stack at 5000 K, held it at 3200 K for 4.5 ps, cooled it to 1400 K in 9 ps and then to 100 K, and relaxed it. r²SCAN in our DFT code at 500 eV (PAW, Γ point, dipole correction) then relaxed it for up to 12 steps, towards 0.12 eV/Å. Atoms tagged 0 stayed where the potentials put them, and those tagged 2 moved as one body. The undoped stacks' and crystalline oxides' values were calculated beforehand in our DFT code, with the same PAW files. A threshold shift is the vacuum step of a blank, which is the same stack with a layer of HfO₂, less this stack's. The learned potential is poor for open 4f shells, so it melted La in place of Nd, and only the DFT relaxation tells the two apart. There Nd is trivalent, with its 4f electrons held in the core, so their levels are left out of the gap. In trials with P alone, no chain of bonds joined the silica to the hafnia in 3 of 16 cells. The shift of such a cell is that of two separate faces with the oxide between them, and not of a bonded gate stack.", "check_against_measurements": "This method missed its check: for six elements, differences between mean shifts were 0.32 V off, where 0.25 was allowed and predicting no change gives 0.44. That supports a large change's direction, and not its size. The other quantities are unchecked. No measured shift was compared for Nd. No measured shift was compared for P.", "limits": "There is no silicon channel, gate metal or fixed charge, and the layer was put at the interface by hand. The potentials have no explicit long-range electrostatics. PET-MAD's energies favour large dipoles more than r²SCAN's do, so it probably exaggerates differences between layers. The slab's free faces can set its gap. The melt's height is fixed by an assumed volume for each oxide, which the added thickness mostly repeats.", "note": "This is one small glass. Its step scatters from glass to glass by 0.6 to 1.2 V, depending on the layer, so only the mean of many is a prediction. A state's shares are as our DFT code divides it among the atoms, and another division would give other shares.", "caution": "Some of these results are doubtful; see the notes after them.", "zero_of_the_shifts": "The blank only adds HfO₂ to HfO₂, which should shift nothing, yet its vacuum step lies 0.26 ± 0.05 V from that of the stack with no layer, for an unknown cause. So the zero of these shifts is unsure by about that much, and those from the blank were mostly more negative than the measured ones.", "threshold_shift_of_all_cells_V": {"mean": -0.519, "standard_error": 0.081, "cells": 128, "mean_from_the_stack_with_no_layer": -0.254}, "r2SCAN": {"vacuum_step_hafnia_less_silica_eV": -0.244, "slab_gap_eV": 3.934, "highest_filled_state_shares": {"Si": 0.0, "O": 0.93, "Hf": 0.04, "P": 0.0, "Nd": 0.03}, "lowest_empty_state_shares": {"Si": 0.29, "O": 0.66, "Hf": 0.0, "P": 0.01, "Nd": 0.04}, "threshold_shift_V": -1.022, "largest_force_left_eV_per_angstrom": 0.083, "dopants": {"Nd": {"effective_coordination_number": 5.7, "oxygen_bond_angstrom": 2.391, "share_of_its_oxygens_on_Si": 0.33, "share_of_its_oxygens_on_Hf": 0.43}, "P": {"effective_coordination_number": 3.89, "oxygen_bond_angstrom": 1.538, "share_of_its_oxygens_on_Si": 0.44, "share_of_its_oxygens_on_Hf": 0.25}}, "Si_O_Si_bridges": 42, "oxygens_on_one_Si": 12, "O_O_bonds": 0}, "structure_from_the_learned_potentials": {"cell_angstrom": [10.5, 10.5, 30.0], "elements": "Si O Si O O O O O O Si O O Si O O O Si O O O Si O O O Si O O O O O Si O Si Si Si Si Si Si O O O O O Si Si O O O Si O O Si O Si Si O O Si O Si O O O O Si O O O O O Si O O O O Hf O O O O Hf O O Hf O Hf Hf O O O O O Hf O Hf O Hf O Hf Hf Hf O Hf O Hf O Hf O Hf O O Hf O O Hf O Hf O O O O O O Hf Hf Hf Hf O O O O Hf O O O O O O O O O Hf O O P O O P O O P Nd O O O O O O Nd Nd O O O Nd O O P O", "tags": "110101100111101110000000111110101111000111001001001010011001101110010001122221121222121211112112111212122211222112112211121112211222222211112212111111111111111111111111", "positions_angstrom": [[10.082, 5.768, 15.458], [10.174, 4.457, 16.423], [9.562, 9.841, 6.569], [1.031, 9.657, 16.0], [8.583, 8.67, 5.961], [1.719, 3.792, 12.607], [10.168, 0.188, 10.329], [3.155, 3.699, 8.124], [9.185, 4.072, 5.864], [1.718, 7.95, 12.181], [2.268, 0.244, 9.958], [0.794, 8.562, 9.35], [7.256, 7.805, 9.82], [2.905, 9.26, 7.857], [5.359, 0.094, 12.368], [5.8, 3.681, 9.8], [2.294, 9.177, 9.465], [1.441, 1.63, 7.56], [7.373, 2.01, 6.044], [2.531, 6.176, 7.574], [7.741, 3.559, 6.495], [5.068, 5.57, 7.854], [2.299, 7.861, 5.634], [6.284, 1.317, 8.315], [1.012, 1.132, 10.426], [1.157, 2.634, 9.802], [8.789, 8.177, 10.242], [2.746, 8.424, 10.919], [8.053, 10.378, 12.542], [8.574, 0.166, 7.586], [8.146, 9.492, 14.074], [7.752, 3.458, 8.151], [4.793, 1.356, 13.224], [6.916, 2.594, 9.255], [5.487, 5.143, 10.428], [6.6, 9.572, 12.178], [7.122, 0.737, 7.059], [2.515, 6.272, 5.956], [0.587, 4.054, 7.58], [0.971, 1.511, 12.062], [4.554, 1.098, 14.748], [3.931, 5.516, 9.983], [2.121, 0.061, 5.656], [1.067, 1.28, 5.991], [0.603, 8.555, 14.96], [4.037, 5.784, 5.48], [10.129, 0.573, 5.656], [0.25, 8.548, 11.816], [3.575, 5.255, 8.408], [0.416, 9.106, 7.081], [0.018, 5.296, 13.958], [7.108, 8.424, 6.66], [9.489, 2.503, 14.961], [5.492, 5.781, 6.294], [1.964, 9.177, 6.531], [9.591, 8.823, 14.305], [6.416, 8.888, 10.724], [1.657, 3.068, 8.296], [7.347, 8.009, 8.22], [1.614, 5.241, 13.487], [6.603, 6.335, 10.17], [6.373, 9.893, 6.501], [1.757, 8.47, 13.743], [1.807, 6.335, 12.284], [10.151, 9.009, 10.403], [0.985, 2.749, 5.282], [1.237, 5.369, 5.408], [7.804, 2.166, 10.519], [6.233, 7.219, 6.028], [6.572, 4.59, 5.967], [0.334, 4.105, 5.979], [6.914, 8.542, 13.431], [4.114, 7.322, 17.091], [2.388, 8.204, 22.898], [0.625, 3.271, 24.713], [4.136, 7.091, 23.184], [5.882, 5.684, 22.699], [0.698, 1.57, 21.074], [4.162, 1.661, 20.972], [7.641, 0.464, 24.65], [5.991, 0.358, 20.518], [4.132, 3.275, 24.711], [0.631, 0.462, 24.656], [4.13, 1.84, 23.186], [6.66, 5.418, 17.217], [0.636, 7.088, 23.191], [9.314, 5.425, 20.535], [7.628, 3.274, 24.709], [9.543, 4.001, 19.09], [5.919, 2.553, 12.915], [0.807, 9.548, 20.844], [9.515, 9.041, 19.085], [9.379, 4.424, 24.286], [2.422, 9.242, 18.897], [5.851, 5.801, 20.559], [2.375, 0.428, 22.701], [9.498, 0.058, 20.648], [2.329, 1.421, 18.984], [7.898, 2.8, 19.316], [2.378, 4.423, 24.286], [2.547, 0.141, 20.554], [5.88, 2.955, 22.891], [0.821, 8.168, 19.315], [4.129, 5.715, 24.652], [0.626, 1.837, 23.184], [4.143, 8.523, 24.713], [7.596, 8.285, 19.271], [0.476, 6.894, 20.951], [5.882, 4.425, 24.28], [7.636, 8.524, 24.711], [5.887, 8.208, 22.889], [4.404, 8.702, 18.401], [0.558, 4.337, 20.942], [9.38, 5.684, 22.705], [2.211, 5.552, 20.509], [2.394, 3.921, 19.307], [9.39, 9.676, 24.282], [9.39, 8.205, 22.897], [7.511, 4.396, 20.533], [4.921, 4.503, 19.437], [5.785, 7.345, 19.336], [0.641, 8.52, 24.718], [4.287, 10.272, 17.174], [4.077, 2.76, 19.095], [0.661, 2.795, 19.464], [7.632, 1.84, 23.18], [5.889, 9.673, 24.281], [7.774, 6.909, 20.981], [6.32, 9.811, 18.706], [5.884, 0.431, 22.699], [7.628, 5.716, 24.658], [7.636, 7.091, 23.185], [4.133, 0.464, 24.654], [2.378, 2.952, 22.901], [9.385, 0.43, 22.694], [2.373, 5.679, 22.703], [1.833, 6.53, 18.849], [7.646, 1.673, 21.056], [3.99, 6.51, 21.103], [6.048, 1.885, 18.999], [0.63, 5.712, 24.663], [2.388, 9.673, 24.286], [7.659, 9.636, 20.844], [9.379, 2.958, 22.892], [1.999, 2.321, 12.975], [1.766, 1.991, 14.388], [9.424, 1.439, 19.245], [6.119, 4.14, 13.197], [8.297, 2.738, 17.138], [2.623, 5.243, 14.687], [7.751, 6.444, 17.144], [6.126, 0.955, 16.619], [0.334, 2.298, 17.205], [4.331, 9.648, 20.467], [8.544, 6.225, 15.792], [0.469, 7.097, 15.747], [7.346, 7.918, 17.146], [8.65, 6.423, 18.482], [2.4, 0.898, 16.467], [8.684, 2.229, 12.607], [5.363, 4.916, 12.062], [7.613, 4.266, 12.997], [4.144, 2.747, 17.137], [4.229, 5.245, 16.448], [3.41, 1.916, 12.451], [5.548, 4.481, 14.518], [9.668, 2.932, 16.405], [7.65, 0.018, 15.164]]}, "structure_after_r2SCAN": {"cell_angstrom": [10.5, 10.5, 30.0], "elements": "Si O Si O O O O O O Si O O Si O O O Si O O O Si O O O Si O O O O O Si O Si Si Si Si Si Si O O O O O Si Si O O O Si O O Si O Si Si O O Si O Si O O O O Si O O O O O Si O O O O Hf O O O O Hf O O Hf O Hf Hf O O O O O Hf O Hf O Hf O Hf Hf Hf O Hf O Hf O Hf O Hf O O Hf O O Hf O Hf O O O O O O Hf Hf Hf Hf O O O O Hf O O O O O O O O O Hf O O P O O P O O P Nd O O O O O O Nd Nd O O O Nd O O P O", "tags": "110101100111101110000000111110101111000111001001001010011001101110010001122221121222121211112112111212122211222112112211121112211222222211112212111111111111111111111111", "positions_angstrom": [[10.278, 5.948, 15.046], [10.336, 4.665, 16.025], [9.562, 9.841, 6.569], [1.174, 9.714, 16.044], [8.583, 8.67, 5.961], [2.002, 3.921, 12.339], [10.234, 0.142, 10.386], [3.155, 3.699, 8.124], [9.185, 4.072, 5.864], [1.903, 8.083, 12.139], [2.285, 0.348, 9.86], [0.861, 8.591, 9.344], [7.337, 7.704, 9.795], [2.905, 9.26, 7.857], [5.519, 0.157, 12.089], [5.8, 3.624, 9.794], [2.332, 9.268, 9.44], [1.441, 1.63, 7.56], [7.373, 2.01, 6.044], [2.531, 6.176, 7.574], [7.741, 3.559, 6.495], [5.068, 5.57, 7.854], [2.299, 7.861, 5.634], [6.284, 1.317, 8.315], [1.014, 1.162, 10.404], [1.099, 2.664, 9.772], [8.87, 8.096, 10.191], [2.869, 8.612, 10.874], [8.232, 10.221, 12.193], [8.574, 0.166, 7.586], [8.291, 9.692, 13.86], [7.752, 3.458, 8.151], [4.909, 1.408, 12.922], [6.944, 2.564, 9.255], [5.536, 5.109, 10.372], [6.695, 9.55, 12.057], [7.122, 0.737, 7.059], [2.515, 6.272, 5.956], [0.587, 4.054, 7.58], [1.064, 1.603, 12.013], [4.634, 1.151, 14.433], [3.971, 5.509, 9.97], [2.121, 0.061, 5.656], [1.067, 1.28, 5.991], [0.754, 8.764, 14.85], [4.037, 5.784, 5.48], [10.129, 0.573, 5.656], [0.342, 8.381, 11.779], [3.575, 5.255, 8.408], [0.416, 9.106, 7.081], [0.294, 5.49, 13.586], [7.108, 8.424, 6.66], [9.85, 2.718, 14.502], [5.492, 5.781, 6.294], [1.964, 9.177, 6.531], [9.74, 9.118, 14.234], [6.44, 8.698, 10.721], [1.657, 3.068, 8.296], [7.347, 8.009, 8.22], [1.914, 5.322, 13.296], [6.715, 6.216, 10.06], [6.373, 9.893, 6.501], [1.898, 8.786, 13.626], [2.265, 6.522, 12.257], [10.21, 8.954, 10.422], [0.985, 2.749, 5.282], [1.237, 5.369, 5.408], [7.868, 2.099, 10.449], [6.233, 7.219, 6.028], [6.572, 4.59, 5.967], [0.334, 4.105, 5.979], [6.968, 8.739, 13.48], [4.308, 7.525, 16.597], [2.595, 8.483, 22.31], [0.832, 3.549, 24.125], [4.344, 7.369, 22.597], [6.089, 5.963, 22.111], [0.925, 1.822, 20.511], [4.385, 1.93, 20.414], [7.848, 0.742, 24.062], [6.222, 0.611, 19.957], [4.34, 3.553, 24.124], [0.838, 0.74, 24.068], [4.337, 2.118, 22.599], [6.904, 5.693, 16.739], [0.844, 7.366, 22.604], [9.535, 5.723, 19.963], [7.835, 3.552, 24.121], [9.751, 4.27, 18.552], [6.062, 2.589, 12.708], [1.011, 9.798, 20.193], [9.695, 9.376, 18.479], [9.586, 4.702, 23.698], [2.69, 9.492, 18.378], [6.068, 6.06, 19.962], [2.582, 0.706, 22.114], [9.724, 0.316, 20.075], [2.553, 1.682, 18.46], [8.112, 3.075, 18.772], [2.586, 4.701, 23.699], [2.764, 0.367, 20.009], [6.087, 3.234, 22.304], [1.022, 8.48, 18.569], [4.336, 5.993, 24.065], [0.834, 2.116, 22.596], [4.35, 8.801, 24.125], [7.838, 8.579, 18.71], [0.658, 7.194, 20.304], [6.089, 4.703, 23.693], [7.843, 8.802, 24.123], [6.094, 8.486, 22.302], [4.623, 8.892, 17.879], [0.775, 4.622, 20.382], [9.587, 5.962, 22.118], [2.382, 5.876, 19.916], [2.632, 4.208, 18.771], [9.597, 9.954, 23.694], [9.597, 8.484, 22.31], [7.709, 4.685, 19.952], [5.158, 4.799, 18.736], [6.047, 7.608, 18.766], [0.848, 8.799, 24.131], [4.511, 10.446, 16.69], [4.29, 3.02, 18.61], [0.883, 3.078, 18.938], [7.839, 2.118, 22.592], [6.096, 9.951, 23.694], [7.986, 7.183, 20.397], [6.576, 10.095, 18.127], [6.091, 0.709, 22.111], [7.835, 5.994, 24.07], [7.843, 7.369, 22.598], [4.34, 0.742, 24.067], [2.585, 3.23, 22.313], [9.592, 0.709, 22.107], [2.58, 5.958, 22.115], [2.01, 6.801, 18.231], [7.847, 1.948, 20.488], [4.198, 6.767, 20.48], [6.266, 2.157, 18.449], [0.838, 5.991, 24.075], [2.595, 9.952, 23.699], [7.873, 9.892, 20.297], [9.586, 3.236, 22.305], [2.189, 2.451, 12.759], [2.05, 2.205, 14.197], [9.644, 1.73, 18.721], [6.3, 4.154, 13.052], [8.523, 2.916, 16.608], [2.826, 5.216, 14.56], [7.977, 6.723, 16.586], [6.234, 1.241, 16.196], [0.59, 2.518, 16.745], [4.576, 9.912, 19.946], [8.728, 6.428, 15.223], [0.645, 7.246, 15.468], [7.581, 8.198, 16.534], [8.923, 6.734, 17.885], [2.631, 1.051, 16.135], [8.643, 2.105, 12.594], [5.462, 4.97, 12.014], [7.778, 4.263, 12.799], [4.366, 2.864, 16.664], [4.506, 5.395, 16.157], [3.537, 1.954, 12.135], [5.793, 4.424, 14.415], [9.919, 3.134, 15.95], [7.874, 0.581, 14.543]]}, "notes_on_the_results": {"known_limit": "Where our DFT code holds a lanthanide's 4f shell in the core, it uses pslibrary's PAW files with an added f projector. That projector was set by agreement with VASP, so a repeat in VASP isn't wholly independent. "}, "run_times": ["melt and quench of 2 cells with the learned potential PET-MAD, 64 runs (168 atoms): 2,090 to 5,038 s each on 4 vCPUs (AMD EPYC, Intel Xeon).", "r²SCAN relaxation in our DFT code, 128 runs (168 atoms): 156 to 801 s each on 16 vCPUs (AMD EPYC, Intel Xeon).", "HSE06 single point in our DFT code, 4 runs (168 atoms): 459 to 855 s each on 16 vCPUs (AMD EPYC, Intel Xeon)."]}